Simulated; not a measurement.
{"formula": "BaRuInP", "space_group": "P4/nmm", "property": "Mössbauer parameters", "of": {"nucleus": "99Ru"}, "method": {"name": "r²SCAN+rVV10", "program": "dft", "known_error": "In our tests its isomer shifts missed 11 measured ones by 0.06 mm/s on average, of a range of 1.9."}, "notes": ["The parameters are for atoms at rest. Velocities are for the γ ray of 89.4 keV. The coupling is eQVzz, for the excited level's tabulated quadrupole moment Q of +231 mb (Stone, IAEA, INDC(NDS)-0833, 2021).", "The isomer shift is against Ru metal, from the density at the nucleus by a straight line that is fitted to the measured shifts of 11 sites. Four of those are complex ions, which we calculated in salts of our own choice. We haven't compared this nucleus's calculated couplings with measured ones.", "Spin–orbit coupling is left out, which can move the gradients at and beside In. In our tests it moved some heavy elements' by next to nothing, and Bi's in Bi₂Se₃ by over half."], "structure": {"origin_choice": 2, "cell": {"a": 4.091, "c": 12.107}, "sites": [["Ba", "2c", 0.25, 0.25, 0.2333], ["Ru", "2a", 0.75, 0.25, 0], ["In", "2b", 0.75, 0.25, 0.5], ["P", "2c", 0.25, 0.25, 0.9068]], "relaxed_in": "r²SCAN+rVV10", "starting_structure": "a calculated one from the Alexandria database"}, "values": {"sites": {"Ru": {"isomer_shift_mm_per_s": -0.39, "quadrupole_coupling_mm_per_s": 0.3, "Vzz_1e21_V_per_m2": 3.85, "asymmetry": 0, "Vzz_axis": "along c"}}}, "ground_state": {"method": "r²SCAN+rVV10", "program": "dft", "energy_above_hull_meV_per_atom": 116, "magnetic_order": "none"}, "notes_on_the_results": {"notes": ["By Löwdin's projections, Ru's d orbitals hold 7.49 electrons, and dxy + dx²−y² − (dxz + dyz)/2 − dz² is −0.32, with z along the axis of Vzz. These counts move charge from anions to cations, so they compare only between sites with like neighbours, and to about 0.03 electron. A positive imbalance makes Vzz more positive, but uneven p orbitals, which aren't counted, often outweigh it."]}, "run_times": {"this_property": ["r²SCAN+rVV10 single point with electric field gradients, 2 runs (8 atoms): 9 s (968 k-points) and 11 s (1,960 k-points) on 16 vCPUs (AMD EPYC).", "r²SCAN+rVV10 single point (8 atoms, 432 k-points): 22 s on 4 vCPUs (AMD EPYC).", "Together these used 6.8 vCPU-minutes."]}}